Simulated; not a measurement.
{"formula": "C20H20O6", "space_group": "P-1", "property": "electric field gradients and quadrupole couplings", "method": {"name": "r²SCAN+rVV10", "program": "dft", "known_error": "In our tests on 74 crystals, 83 quadrupole couplings of various elements lay typically 10% from the measured ones, and within 25% four times in five, though small ones can be far off."}, "notes": ["The gradients are for atoms at rest. Vzz is the tensor's principal value of largest size. A coupling is the size of eQVzz/h, for the isotope's tabulated quadrupole moment Q (Stone, IAEA, INDC(NDS)-0833, 2021). A site's number counts its element's sites in the structure's order.", "Our tests had no ²H. Where water or a CH₃, NH₃ or NH₄ group turns, a measured coupling is an average, and can be far smaller.", "The remaining notes are on the crystal's structure and ground state.", "In a crystal of molecules, the gap in r²SCAN+rVV10 was typically 35 to 45% narrower than by G₀W₀ in our tests."], "caution": "Some of these results are doubtful; see the notes after them.", "structure": {"cell": {"a": 5.3, "b": 8.07, "c": 10.21, "alpha": 91.39, "beta": 85.4, "gamma": 72.64}, "sites": [["C", "2i", 0.0249, 0.2011, 0.2542], ["C", "2i", 0.0151, 0.7052, 0.8581], ["C", "2i", 0.0681, 0.0256, 0.597], ["C", "2i", 0.0996, 0.9269, 0.7199], ["C", "2i", 0.1831, 0.7371, 0.9477], ["C", "2i", 0.2028, 0.9258, 0.461], ["C", "2i", 0.2645, 0.9573, 0.8113], ["C", "2i", 0.3083, 0.8639, 0.9242], ["C", "2i", 0.3335, 0.7363, 0.473], ["C", "2i", 0.3923, 0.6626, 0.1444], ["H", "2i", 0.0805, 0.3941, 0.1218], ["H", "2i", 0.1335, 0.1406, 0.6087], ["H", "2i", 0.1544, 0.2292, 0.3228], ["H", "2i", 0.3171, 0.7927, 0.1929], ["H", "2i", 0.3464, 0.9847, 0.4156], ["H", "2i", 0.3608, 0.0573, 0.7943], ["H", "2i", 0.3411, 0.4285, 0.4863], ["H", "2i", 0.4016, 0.5647, 0.2167], ["H", "2i", 0.4382, 0.8904, 0.9928], ["H", "2i", 0.4098, 0.3565, 0.9053], ["O", "2i", 0.2133, 0.6383, 0.0546], ["O", "2i", 0.2173, 0.6263, 0.462], ["O", "2i", 0.4187, 0.2995, 0.4992]], "relaxed_in": "r²SCAN+rVV10", "starting_structure": "a measured one from the Crystallography Open Database"}, "values": {"sites": {"C1": {"Vzz_1e21_V_per_m2": 2.95, "asymmetry": 0.06}, "C2": {"Vzz_1e21_V_per_m2": 2.28, "asymmetry": 0.25}, "C3": {"Vzz_1e21_V_per_m2": -1.48, "asymmetry": 0.85}, "C4": {"Vzz_1e21_V_per_m2": 1.95, "asymmetry": 0.58}, "C5": {"Vzz_1e21_V_per_m2": -3.61, "asymmetry": 0.15}, "C6": {"Vzz_1e21_V_per_m2": -0.77, "asymmetry": 0.74}, "C7": {"Vzz_1e21_V_per_m2": 2.7, "asymmetry": 0.25}, "C8": {"Vzz_1e21_V_per_m2": 1.92, "asymmetry": 0.2}, "C9": {"Vzz_1e21_V_per_m2": 4.01, "asymmetry": 0.84}, "C10": {"Vzz_1e21_V_per_m2": 4.42, "asymmetry": 0.09}, "H1": {"Vzz_1e21_V_per_m2": 2.82, "asymmetry": 0.07, "isotope": "2H", "quadrupole_coupling_size_MHz": 0.195, "highest_NQR_line_MHz": 0.149}, "H2": {"Vzz_1e21_V_per_m2": 2.66, "asymmetry": 0.02, "isotope": "2H", "quadrupole_coupling_size_MHz": 0.184, "highest_NQR_line_MHz": 0.139}, "H3": {"Vzz_1e21_V_per_m2": 2.83, "asymmetry": 0.08, "isotope": "2H", "quadrupole_coupling_size_MHz": 0.196, "highest_NQR_line_MHz": 0.15}, "H4": {"Vzz_1e21_V_per_m2": 2.66, "asymmetry": 0.08, "isotope": "2H", "quadrupole_coupling_size_MHz": 0.184, "highest_NQR_line_MHz": 0.142}, "H5": {"Vzz_1e21_V_per_m2": 2.73, "asymmetry": 0.03, "isotope": "2H", "quadrupole_coupling_size_MHz": 0.189, "highest_NQR_line_MHz": 0.143}, "H6": {"Vzz_1e21_V_per_m2": 2.89, "asymmetry": 0.08, "isotope": "2H", "quadrupole_coupling_size_MHz": 0.2, "highest_NQR_line_MHz": 0.154}, "H7": {"Vzz_1e21_V_per_m2": 2.23, "asymmetry": 0.15, "isotope": "2H", "quadrupole_coupling_size_MHz": 0.154, "highest_NQR_line_MHz": 0.121}, "H8": {"Vzz_1e21_V_per_m2": 2.77, "asymmetry": 0.1, "isotope": "2H", "quadrupole_coupling_size_MHz": 0.192, "highest_NQR_line_MHz": 0.149}, "H9": {"Vzz_1e21_V_per_m2": 2.97, "asymmetry": 0.1, "isotope": "2H", "quadrupole_coupling_size_MHz": 0.205, "highest_NQR_line_MHz": 0.159}, "H10": {"Vzz_1e21_V_per_m2": 2.66, "asymmetry": 0.08, "isotope": "2H", "quadrupole_coupling_size_MHz": 0.184, "highest_NQR_line_MHz": 0.142}, "O1": {"Vzz_1e21_V_per_m2": 17.3, "asymmetry": 0.72, "Vzz_axis": "at 31° to its shortest bond (to C)", "isotope": "17O", "quadrupole_coupling_size_MHz": 10.7, "highest_NQR_line_MHz": 2.97}, "O2": {"Vzz_1e21_V_per_m2": -13.2, "asymmetry": 0.32, "Vzz_axis": "at 87° to its shortest bond (to C)", "isotope": "17O", "quadrupole_coupling_size_MHz": 8.16, "highest_NQR_line_MHz": 2.4}, "O3": {"Vzz_1e21_V_per_m2": 12.1, "asymmetry": 0.12, "Vzz_axis": "at 46° to the line to its nearest atom, an H", "isotope": "17O", "quadrupole_coupling_size_MHz": 7.47, "highest_NQR_line_MHz": 2.24}}}, "ground_state": {"method": "r²SCAN+rVV10", "program": "dft", "energy_above_hull_meV_per_atom": 201, "magnetic_order": "none"}, "notes_on_the_results": {"notes": ["By Löwdin's projections, O1's p orbital along the axis of Vzz holds 1.25 electrons, and the two across it 1.73 each on average; O2's p orbital along the axis of Vzz holds 1.80 electrons, and the two across it 1.49 each on average; O3's p orbital along the axis of Vzz holds 1.37 electrons, and the two across it 1.73 each on average. These counts move charge from anions to cations, so they compare only between sites with like neighbours, and to about 0.03 electron. In our tests such counts followed large changes of a gradient, but not always those of about 10%.", "Where the asymmetry is near 1, Vzz's sign and axis say little.", "The remaining notes are on the crystal's structure and ground state.", "Its volume ends 5% smaller than in the measured structure from which it began. The calculation leaves out thermal and zero-point expansion."]}, "run_times": {"this_property": ["r²SCAN+rVV10 single point with electric field gradients (46 atoms, 96 k-points): 18 s on 16 vCPUs (AMD EPYC).", "r²SCAN+rVV10 single point (46 atoms, 96 k-points): 27 s on 16 vCPUs (Intel Xeon).", "Together these used 12 vCPU-minutes."]}}